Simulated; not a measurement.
{"formula": "CaAl2O4", "space_group": "P2_1/c", "property": "doping limits", "method": {"name": "r²SCAN supercells of the charged native defects, at one k-point, corrected for their size, and set against HSE06's band edges", "program": "VASP 6.6.1, with our DFT code for the band edges and the permittivity, and pydefect 0.10.1 for the correction", "known_error": "Where two crystals' limits differed by 0.75 eV or more, the one with the lower value had reached the higher measured carrier density in 26 of 26 p-type pairs, mostly against three oxides, and 36 of 47 n-type ones, and in wide gaps the limits can be too hopeful by 0.7 eV or more."}, "notes": ["The limits are from vacancies of Ca, Al and O; interstitial Ca, Al and O; the antisites O on Ca, O on Al, Ca on O, Al on O, Al on Ca and Ca on Al. Of the sites of Al and O, only three each were calculated. Net charges are in brackets, with any spin. With its electrons paired, each is taken at its usual charges, or, if it has none, at growing charges of both signs, up to one that is too great for it, and beyond 4 only as far as its ions' full charges lead. Unpaired electrons are tried where one of those states has a level for them. A listed state needn't be the defect's stable one anywhere in the gap, and at a high charge may include carriers that the host traps beside it. The supercell has 112 atoms, and its images lie 11.7 Å apart. There, at one mean-value k-point, away from Γ, VASP relaxed 133 defect structures with PBEsol, and then, with r²SCAN, each defect's best at each charge that it held. A relaxation stops, often at its first step in the second functional, once it is predicted to gain under 4 meV more in the first or 8 meV in the second, and that gain is counted. One that runs out of steps may have up to 50 meV left. The size correction (after Kumagai and Oba) uses a static permittivity of 7.9 to 11.0 by axis.", "A limit is the Fermi level at which the first of these native defects costs nothing, and says nothing of whether a dopant dissolves or is shallow.", "The remaining notes are on the crystal's structure and ground state.", "The measured crystal that matches it was made under high pressure, and may be only metastable at normal pressure.", "A real form can lie above another if it is made at high pressure or temperature. DFT can also misrank two forms, as r²SCAN puts rutile above anatase, and hcp Co above bcc.", "The gap in r²SCAN is typically 20 to 30% too narrow, by our tests."], "caution": "Some of these results are doubtful; see the notes after them.", "structure": {"cell": {"a": 7.937, "b": 8.604, "c": 10.274, "beta": 94.99}, "sites": [["Ca", "4e", 0.0008, 0.2141, 0.128], ["Ca", "4e", 0.4653, 0.2413, 0.1461], ["Al", "4e", 0.1787, 0.5559, 0.1388], ["Al", "4e", 0.2255, 0.0591, 0.3682], ["Al", "4e", 0.2934, 0.6081, 0.6162], ["Al", "4e", 0.304, 0.0976, 0.8901], ["O", "4e", 0.0212, 0.5156, 0.8301], ["O", "4e", 0.151, 0.7424, 0.0726], ["O", "4e", 0.2147, 0.0654, 0.0393], ["O", "4e", 0.23, 0.2442, 0.2921], ["O", "4e", 0.2712, 0.0777, 0.5376], ["O", "4e", 0.2844, 0.5752, 0.2974], ["O", "4e", 0.3495, 0.5665, 0.7824], ["O", "4e", 0.4886, 0.6578, 0.5612]], "relaxed_in": "r²SCAN", "starting_structure": "a measured one from the Crystallography Open Database"}, "values": {"host_band_gap_eV": 6.26, "p_type_limit_above_valence_band_eV": 1.59, "n_type_limit_below_conduction_band_eV": -0.14, "growth_for_these_limits": "the best for each doping", "are_only_lower_bounds": true}, "ground_state": {"method": "r²SCAN", "program": "our DFT code", "energy_above_hull_meV_per_atom": 10, "magnetic_order": "none"}, "notes_on_the_results": {"notes": ["Aligned by the mean electrostatic potential, HSE06's valence-band top lies 0.82 eV below r²SCAN's, and its conduction-band bottom 0.19 eV above r²SCAN's, whose gap is 5.26 eV with the supercell's settings. The chemical potentials are bounded by the crystal's competing phases, calculated in our DFT code with r²SCAN at 0 K, and by O₂ at 1000 K and 1 bar, with free energies from CODATA and the NIST-JANAF tables. Any lower form of its own formula is ignored.", "p-type limit: 1.59 eV, counted from the valence-band top into the gap. With the Fermi level there, interstitial Ca (2+) costs nothing. This is in the growth that favours p-type doping most, with chemical potentials, counted from the elements at 0 K, of −5.53 eV for Ca, −6.64 eV for Al and −1.10 eV for O, in equilibrium with O₂ gas at 1000 K and 1 bar and solid CaAl₄O₇ from the Materials Project.", "In that growth, with the Fermi level at the valence-band top, the formation energies, in the order in which the donors would pin it, are −3.19 eV for interstitial Ca (2+), −3.77 eV for interstitial Al (3+), −2.25 eV for the O vacancy (2+), −4.80 eV for Al on O (5+), −3.73 eV for Ca on O (4+), −0.34 eV for Al on O (4+, spin 1/2), −0.15 eV for Ca on O (3+, spin 1/2), 0.09 eV for Al on Ca (+), 1.01 eV for interstitial Al (2+, spin 1/2), 1.76 eV for Al on O (3+), 2.57 eV for Ca on O (2+), 4.08 eV for O on Al (2+, spin 3/2), 6.15 eV for Al on O (2+, spin 1/2), 5.67 eV for O on Al (+), 8.09 eV for Ca on O (+, spin 1/2) and 10.84 eV for Al on O (+). Interstitial Ca (2+) has 5 O at 2.25 to 2.46 Å.", "n-type limit: −0.14 eV, counted from the conduction-band bottom into the gap, and so inside the band. Only with the Fermi level there would the Ca vacancy (2−) cost nothing. In a gap this wide, the error in that edge leaves it open whether n-type doping is hindered. This is in the growth that favours n-type doping most, with chemical potentials, counted from the elements at 0 K, of −1.06 eV for Ca, 0.00 eV for Al and −5.54 eV for O, in equilibrium with elemental Al and solid Ca₅Al₆O₁₄ from the Materials Project.", "In that growth, with the Fermi level at the conduction-band bottom, the formation energies, in the order in which the acceptors would pin it, are 0.29 eV for the Ca vacancy (2−), 0.62 eV for interstitial O (2−), 1.65 eV for O on Ca (4−), 1.55 eV for the Al vacancy (3−), 3.31 eV for O on Al (5−), 1.16 eV for Ca on Al (−), 3.75 eV for Al on O (3−), 4.18 eV for O on Ca (3−, spin 1/2), 5.90 eV for O on Al (4−, spin 1/2), 3.79 eV for Al on O (2−, spin 1/2), 8.09 eV for Ca on O (4−), 6.93 eV for Ca on O (3−, spin 1/2), 7.62 eV for O on Al (3−), 6.78 eV for Ca on O (2−), 6.92 eV for O on Ca (2−), 3.62 eV for interstitial O (−, spin 1/2), 4.45 eV for Al on O (−), 10.35 eV for O on Al (2−, spin 1/2), 5.64 eV for the Ca vacancy (−, spin 1/2), 5.90 eV for Ca on O (−, spin 1/2), 11.21 eV for O on Ca (−, spin 1/2) and 13.53 eV for O on Al (−). Where a defect costs more at a greater charge, by these energies it never takes that charge with the Fermi level in the gap. Around the Ca vacancy (2−), its 5 nearest O (at first 2.33 to 2.73 Å away) move by 0.1 to 0.3 Å outwards.", "HSE06 often falls short in a gap this wide. DD-RSH-CAM, a hybrid whose exact exchange follows the crystal's screening in r²SCAN, puts the band edges 8.5 eV apart, by our DFT code and without spin–orbit coupling. In oxides that is often 0.5 eV or more too wide. With its edges in place of HSE06's, the same defects would give a p-type limit of 3.27 eV and an n-type limit of 0.46 eV. That can't be trusted across so large a difference, but the limits from HSE06 are probably too hopeful.", "O on Ca (2+), O on Ca (+), O on Al (3+) and Al on Ca (2+) are left out, since each doesn't hold that charge here, and takes electrons from the valence band or from distant atoms. The Al vacancy (2−) is left out, since it gave no energy, so a limit may in truth lie deeper in the gap. Whether a defect holds a charge was tested only in PBEsol or r²SCAN, so a state that is left out might be held with the Fermi level between r²SCAN's band edge and HSE06's. One of the runs for each of O on Ca (2+), O on Al (3+), O on Ca (4−) and O on Al (4−, spin 1/2) gave no usable energy, so a cheaper form may have been missed. A hole or an electron in a wide orbital that is made of a band's own states is taken to move with that band's edge from r²SCAN to HSE06. The formation energies above include that change, which is 0.82 eV for the Ca vacancy (−, spin 1/2).", "The remaining notes are on the crystal's structure and ground state.", "The crystal lies 10 meV per atom above another structure of this formula, one from the Materials Project in space group P2_1/m."]}, "run_times": {"this_property": ["Our DFT code, r²SCAN single point (56 atoms, 18 k-points): 10 s on 16 vCPUs (AMD EPYC).", "Our DFT code, HSE06 single point with band energies (56 atoms, 8 k-points, bands at 2 k-points): 3.9 min on 16 vCPUs (AMD EPYC).", "Our DFT code, r²SCAN single point with band energies (56 atoms, 36 k-points, bands at 4 k-points): 15 s on 16 vCPUs (AMD EPYC).", "Our DFT code, r²SCAN DFPT Γ-point phonons, permittivity and Born charges with their ground state (56 atoms, 18 k-points, further k-points of its own for the field's response): 2.3 min on 16 vCPUs (AMD EPYC).", "pydefect, finite-size charge corrections, 164 runs: 2 to 5 s each on 4 vCPUs, summing to 6.9 min.", "Our DFT code, r²SCAN DFPT permittivity and Born charges with their ground state (56 atoms, 18 k-points, further k-points of its own for the field's response): 51 s on 16 vCPUs (AMD EPYC).", "Our DFT code, RPA@r²SCAN dielectric matrix at one q-point with its ground state (56 atoms, 1 k-point, 2,916 empty bands, 100 eV screening cutoff): 2.2 min on 16 vCPUs (AMD EPYC).", "Our DFT code, DD-RSH-CAM single point (56 atoms, 8 k-points): 3.6 min on 16 vCPUs (AMD EPYC).", "Our DFT code, DD-RSH-CAM's screened stand-in single point with band energies (56 atoms, 8 k-points, bands at 2 k-points): 4.9 min on 16 vCPUs (AMD EPYC).", "Its runs, timed or not, include those on the perfect crystal, and any on an element, but not those behind its hull of competing phases."]}}